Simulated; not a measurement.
{"subject": "A step of wet etching: the Si–Si bond of SiH(SiH₃)₂–SiH₃, attacked in water by water, with 1 further water molecule", "context": "The cluster is a free molecule that stands for one site of silicon, with no lattice to hold it. The etchant is met in rinses and every aqueous bath. Clusters and etchants are crossed systematically, so this needn't be a workable etch, and one step's rate isn't a film's etch rate.", "cluster_smiles": "[SiH3][SiH:1]([SiH3])[SiH3:2]", "etchant_smiles": "[OH2:3]", "numbered_atoms": "1 is the centre, 2 leaves it, and 3 or an atom like it attacks. Protons on N, O, S and halogens are free to move, so the names are of the starting forms.", "total_charge": 0, "method": {"search": "A learned potential (OrbMol-v2), with a correction for the solvent that we fitted to DFT, searched at random for the complexes, intermediates and saddles, with protons passing directly or by way of the other molecules. It kept only paths on which the named etchant breaks the named bond, though a water may bind the centre too, and which leave the cluster's other bonds whole. So an attack by another of the molecules, on another bond or on a capping group may be faster. Most of that search ran on a quicker network that we taught to copy the potential, which then refined the lowest. All structures are closed shells, so no path by way of radicals, or of the solid's own electrons and holes, was searched.", "structures_and_vibrations": "B3LYP-D4 in PySCF, in a C-PCM continuum of water with SMD's radii (but at least 2 Å for metals), then converged the lowest candidates, followed each saddle downhill to both its ends by relaxations in short steps, and gave the vibrations, by differences of its forces. Its basis is def2-SVP on H to F, and def2-TZVP on heavier atoms without the main groups' f functions, with diffuse functions on N, chalcogens and halogens. Every structure, vibration and energy here is from DFT or beyond. ", "energies": "Final energies are single points by PySCF, in the def2-TZVPD basis with density fitting, in SMD's continuum of water at 25 °C, with SMD18's radii for Br and I and at least 2 Å for each metal. Elements past Kr have def2's scalar-relativistic core potentials, and there is no other relativity, no spin–orbit coupling and no counterpoise correction. The second continuum is C-PCM, with 1.2 times the van der Waals radii (1.32 Å for H, and at least 2.4 Å for metals) and no surface tensions. The values in a vacuum are on the same structures. There most ions with two or more negative charges don't bind their last electrons, which only the basis holds in. CCSD(T) is a composite estimate of its basis limit in a vacuum, with ωB97M-V's solvation energy added: Hartree–Fock in quadruple zeta, MP2's correlation extrapolated from triple and quadruple zeta (both by PySCF), and Psi4's DLPNO-CCSD(T) less its local MP2 in triple zeta, with its normal cut-offs, but for a tight one on pairs and looser ones on triples. The bases are jun-cc-pV(n+d)Z for H, B to F and Al to Cl, cc-pwCVnZ for the d block, and aug-cc-pwCVnZ less its highest diffuse shell for the heavier p block, with core potentials from Cu on. The d block's outer cores and the heavier p block's d shells are correlated, and other cores are frozen. On 14 small reactions of ours, the local approximation was 0.014 eV (0.6% of their mean size) from canonical CCSD(T) on average, and at most 0.04 eV (3%), and bound every complex a little too weakly.", "charges_and_bond_orders": "Charges, Wiberg's bond orders (both in intrinsic atomic orbitals) and frontier levels are ωB97M-V's in SMD. Atoms are numbered by their lines in that point's own structure, and angles are in degrees.", "free_energies": "A free energy adds to each method's energy the zero-point and thermal terms of a rigid rotor and harmonic oscillator, with Grimme's free-rotor entropy for soft modes, at 1 mol/L. Each state is the lowest arrangement that was found for it, with no symmetry number or entropy of conformers, so values are for one bond. Changes of conformer and of hydrogen bonds, the moves of protons away from an intermediate's centre or within the reactants' and products' complexes, and a metal's uptake of water are all taken to be fast.", "barriers_and_rates": "The barrier is the largest rise in free energy along the path, from the separate reactants, their complex, or any intermediate that is reached before that rise's top. B3LYP-D4, with estimated thermal terms, judges which minima off the path are so reached. But where such a minimum seemed deep enough to raise the barrier, and its way in lay within about 30 kJ/mol of that top, ωB97M-V at 25 °C settles it for all methods. Every method's barrier is along the path that is lowest by ωB97M-V, which needn't be its own lowest. Rates are Eyring's, with no tunnelling or recrossing. The continuum is that of pure water at 25 °C at every temperature, which is a rough stand-in for a hot or concentrated bath, and its own entropy is counted in the energy. Bringing molecules together costs a gas's entropy here, so a barrier from the separate reactants probably grows too fast with temperature, by roughly 15 kJ/mol in 100 K, and these rates give no reliable activation energy."}, "known_errors": "These calculations missed their check against measurements, in every method. On 31 measured rates of molecules in water, ωB97M-V's barriers are 13 kJ/mol (17%) off on average, which is over a hundredfold in rate. It orders 49 of 53 clearly different pairs of molecules' rates rightly, but its differences are about as far off as the measured ones are large. Against 19 etch rates of Si, Ge and their compounds, each taken as one site's barrier, it's 27 kJ/mol (30%) off, and orders only 16 of 21 clear pairs rightly, so it doesn't predict selectivities. Its 22 activation energies are 30 kJ/mol (51%) too low on average. No molecule tested an oxidation, fluoride's attack on Si, or any bond of Si or Ge but Si–O, and nothing tested HfO₂, ZrO₂, a low-k film or any III–V compound but AlN. For Si–Si and Si–H bonds, ωB97M-V's barriers are 4 kJ/mol (5%) off on average against five etch rates of silicon, in baths with no oxidant. In our own tests, three new searches in place of the one, with an earlier and less thorough way of following them up, moved 102 barriers by 4 kJ/mol (6%) on average, 13 of them by over 10, and by at most 26. Converging and vibrating the structures again in a triple-zeta basis on every atom moved 21 smaller cases' barriers by 1.2 kJ/mol (1.4%) on average, and by at most 4. The forces leave out the grid's response. Adding it, on a finer grid, moved 34 structures' free energies by 0.3 kJ/mol on average (0.4% of a typical barrier), and by at most 3.", "separate_reactants": {"about": "The zero of every level is the cluster alone at 1 mol/L, and the etchant together with its waters at 27.7 mol/L, which is pure water's 55.3 shared among such clusters, each in the continuum.", "cluster": {"centre": "Si2", "centre's_charge": -0.0, "centre's_neighbours": [{"atoms": "Si2–Si4", "group": "SiH₃, which leaves", "length_ang": 2.346, "bond_order": 1.0, "charge": 0.41}, {"atoms": "Si2–Si1", "group": "SiH₃", "length_ang": 2.346, "bond_order": 1.0, "charge": 0.41, "angle_from_the_leaving_atom": 110}, {"atoms": "Si2–Si3", "group": "SiH₃", "length_ang": 2.346, "bond_order": 1.0, "charge": 0.41, "angle_from_the_leaving_atom": 110}, {"atoms": "Si2–H8", "group": "H", "length_ang": 1.491, "bond_order": 0.96, "charge": -0.09, "angle_from_the_leaving_atom": 109}], "highest_filled_eV": -9.767, "lowest_empty_eV": 1.078}, "etchant_with_its_waters": {"molecules": "2 H₂O", "highest_filled_eV": -11.431}}, "mechanism": "direct: no adduct of the new group was found to lie on the path", "lowest_path_found": [{"point": "the reactants' complex", "molecules": "Si₄H₁₀ + 2 H₂O", "free_energy_at_25_C_kJ_per_mol": {"ωB97M-V": 19.5, "PBE0-D3(BJ)": 17.9, "r²SCAN-D4": 18.8, "LC-ωPBE-D3(BJ)": 18.4, "CCSD(T)": 21.1, "ωB97M-V in C-PCM": 25.4}, "energy_without_thermal_terms_by_ωB97M-V_kJ_per_mol": -14.6, "centre": "Si2", "centre's_charge": -0.01, "centre's_neighbours": [{"atoms": "Si2–Si4", "group": "SiH₃, which leaves", "length_ang": 2.347, "bond_order": 1.0, "charge": 0.42}, {"atoms": "Si2–Si1", "group": "SiH₃", "length_ang": 2.347, "bond_order": 1.0, "charge": 0.41, "angle_from_the_leaving_atom": 109}, {"atoms": "Si2–Si3", "group": "SiH₃", "length_ang": 2.346, "bond_order": 1.0, "charge": 0.41, "angle_from_the_leaving_atom": 110}, {"atoms": "Si2–H10", "group": "H", "length_ang": 1.49, "bond_order": 0.96, "charge": -0.09, "angle_from_the_leaving_atom": 109}], "imaginary_modes_counted_as_real_per_cm": ["6i"]}, {"point": "saddle 1", "what": "Between the two ends of its descents, Si2–O5 forms, Si2–Si4 breaks and H17 moves from O5 to Si4.", "unstable_mode_per_cm": "131i", "that_mode_mostly_changes": ["Si2–Si4", "Si4–H17"], "free_energy_at_25_C_kJ_per_mol": {"ωB97M-V": 163.0, "PBE0-D3(BJ)": 160.5, "r²SCAN-D4": 159.2, "LC-ωPBE-D3(BJ)": 176.8, "CCSD(T)": 177.9, "ωB97M-V in C-PCM": 166.1}, "energy_without_thermal_terms_by_ωB97M-V_kJ_per_mol": 124.7, "centre": "Si2", "centre's_charge": 0.52, "centre's_neighbours": [{"atoms": "Si2–Si4", "group": "SiH₃, which leaves", "length_ang": 3.157, "bond_order": 0.27, "charge": -0.18}, {"atoms": "Si2–Si1", "group": "SiH₃", "length_ang": 2.332, "bond_order": 0.99, "charge": 0.4, "angle_from_the_leaving_atom": 78}, {"atoms": "Si2–Si3", "group": "SiH₃", "length_ang": 2.338, "bond_order": 0.98, "charge": 0.38, "angle_from_the_leaving_atom": 80}, {"atoms": "Si2–O5", "group": "OH₂", "length_ang": 1.78, "bond_order": 0.54, "charge": -0.69, "hydrogen_bonds_accepted": 0, "angle_from_the_leaving_atom": 75}, {"atoms": "Si2–H10", "group": "H", "length_ang": 1.501, "bond_order": 0.85, "charge": -0.17, "angle_from_the_leaving_atom": 166}], "other_changing_bonds": [{"atoms": "Si4–H17", "length_ang": 2.46, "bond_order": 0.07}], "other_imaginary_modes_counted_as_real_per_cm": ["101i"]}, {"point": "the products' complex", "molecules": "Si₃H₈O + SiH₄ + H₂O", "free_energy_at_25_C_kJ_per_mol": {"ωB97M-V": -31.5, "PBE0-D3(BJ)": -13.2, "r²SCAN-D4": -23.5, "LC-ωPBE-D3(BJ)": -19.7, "CCSD(T)": -22.2, "ωB97M-V in C-PCM": -30.2}, "energy_without_thermal_terms_by_ωB97M-V_kJ_per_mol": -64.9, "centre": "Si2", "centre's_charge": 0.7, "centre's_neighbours": [{"atoms": "Si2–Si4", "group": "SiH₄, which leaves", "length_ang": 4.756, "bond_order": 0, "charge": 0.57}, {"atoms": "Si2–Si1", "group": "SiH₃", "length_ang": 2.358, "bond_order": 0.96, "charge": 0.34}, {"atoms": "Si2–Si3", "group": "SiH₃", "length_ang": 2.358, "bond_order": 0.95, "charge": 0.34}, {"atoms": "Si2–O5", "group": "OH", "length_ang": 1.665, "bond_order": 0.76, "charge": -0.93, "hydrogen_bonds_accepted": 0}, {"atoms": "Si2–H10", "group": "H", "length_ang": 1.489, "bond_order": 0.93, "charge": -0.14}], "imaginary_modes_counted_as_real_per_cm": ["80i"]}], "barrier": {"at_25_C_kJ_per_mol": {"ωB97M-V": 163.0, "PBE0-D3(BJ)": 160.5, "r²SCAN-D4": 159.2, "LC-ωPBE-D3(BJ)": 176.8, "CCSD(T)": 177.9, "ωB97M-V in C-PCM": 166.1}, "range_over_the_methods_kJ_per_mol": 18.7, "that_range_as_percent_of_ωB97M-V's_barrier": 11, "by_ωB97M-V_it_runs": "from the separate reactants to saddle 1", "its_parts_by_ωB97M-V_kJ_per_mol": {"energy_in_a_vacuum": 159.7, "the_continuum": -35.1, "zero_point_energy": 0.9, "thermal_enthalpy": -2.3, "minus_T_times_entropy": 39.8}, "the_same_rise_by_the_structures'_B3LYP-D4_kJ_per_mol": 174.9}, "rates": [{"celsius": 25, "barrier_by_ωB97M-V_kJ_per_mol": 163.0, "log10_of_the_rate_per_second_in_pure_water": {"ωB97M-V": -15.8, "PBE0-D3(BJ)": -15.3, "r²SCAN-D4": -15.1, "LC-ωPBE-D3(BJ)": -18.2, "CCSD(T)": -18.4, "ωB97M-V in C-PCM": -16.3}}, {"celsius": 80, "barrier_by_ωB97M-V_kJ_per_mol": 170.5, "log10_of_the_rate_per_second_in_pure_water": {"ωB97M-V": -12.4, "PBE0-D3(BJ)": -12.0, "r²SCAN-D4": -11.8, "LC-ωPBE-D3(BJ)": -14.4, "CCSD(T)": -14.6, "ωB97M-V in C-PCM": -12.8}}, {"celsius": 160, "barrier_by_ωB97M-V_kJ_per_mol": 181.5, "log10_of_the_rate_per_second_in_pure_water": {"ωB97M-V": -8.9, "PBE0-D3(BJ)": -8.6, "r²SCAN-D4": -8.5, "LC-ωPBE-D3(BJ)": -10.6, "CCSD(T)": -10.7, "ωB97M-V in C-PCM": -9.3}}], "net_reaction": {"about": "That bond's reaction with the neutral reagent, between separate molecules in the continuum with no explicit water, each at 1 mol/L but for water, which is pure. Against eight measured equilibria, ωB97M-V's net reactions are 28 kJ/mol (109%) too favourable for the four in which HF replaces a borate's OH, and 6 (47%) off on average for the rest.", "smiles": "O + [SiH3][SiH]([SiH3])[SiH3] >> O[SiH]([SiH3])[SiH3] + [SiH4]", "free_energy_at_25_C_kJ_per_mol": {"ωB97M-V": -60.4, "PBE0-D3(BJ)": -39.5, "r²SCAN-D4": -52.9, "LC-ωPBE-D3(BJ)": -45.9, "CCSD(T)": -53.1, "ωB97M-V in C-PCM": -64.4}, "energy_without_thermal_terms_by_ωB97M-V_kJ_per_mol": -42.9}, "other_saddles_or_held_points": {"about": "These are the structures' own B3LYP-D4 energies, with no thermal terms, above the reactants' complex. None is on the paths above.", "list": [{"between": ["the reactants' complex", "an intermediate with the bond broken and a new group on the centre"], "is_a_saddle": false, "energy_kJ_per_mol": 159.0, "changing_bonds_ang": ["Si–Si 3.82"]}, {"between": ["the products' complex", "an intermediate with the bond broken and a new group on the centre"], "is_a_saddle": true, "energy_kJ_per_mol": 169.2, "changing_bonds_ang": ["Si–H 2.35"]}]}, "starts_in_the_search": 9439, "doubts": ["Some of these results are doubtful; see the notes after them."], "series": ["Si–SiH₃, with H or SiH₃ on the centre, in which what changes is the number of SiH₃ groups on the centre", "SiH–SiH₃, with SiH₃ or GeH₃ on the centre, in which what changes is the number of GeH₃ groups on the centre", "MH with three M′H₃ groups, one of which leaves, in which what changes is the elements M and M′", "SiH–SiH₃, with SiH₃ or OSiH₃ on the centre, in which what changes is the number of OSiH₃ groups on the centre", "SiH(SiH₃)₂–SiH₃ with each etchant"], "structures_ang": {"the separate cluster": ["Si -0.854 -2.035 -0.219", "Si -0.554 0.232 0.304", "Si -0.176 1.452 -1.663", "Si 1.281 0.477 1.745", "H 0.366 -2.557 -0.890", "H -1.093 -2.835 1.012", "H -2.010 -2.222 -1.136", "H -1.780 0.748 0.977", "H 1.048 0.942 -2.337", "H 0.017 2.896 -1.365", "H -1.322 1.314 -2.602", "H 1.491 1.907 2.096", "H 1.077 -0.292 3.001", "H 2.510 -0.028 1.078"], "the reactants' complex": ["Si 1.602 -0.348 1.098", "Si -0.261 0.755 0.193", "Si 0.083 1.147 -2.095", "Si -0.575 2.799 1.302", "O -1.100 -3.059 1.291", "O -0.312 -2.916 -1.388", "H 1.359 -0.737 2.511", "H 1.937 -1.568 0.318", "H 2.775 0.567 1.058", "H -1.478 -0.086 0.369", "H 0.232 -0.135 -2.835", "H 1.323 1.946 -2.284", "H -1.056 1.900 -2.682", "H -1.758 3.520 0.761", "H 0.624 3.658 1.115", "H -0.779 2.588 2.760", "H -0.844 -2.294 -1.909", "H -0.838 -2.971 0.347", "H -1.521 -2.213 1.504", "H 0.588 -2.554 -1.431"], "saddle 1": ["Si 1.002 2.456 0.241", "Si -0.313 0.566 0.609", "Si 0.667 -1.174 1.824", "Si 1.778 -0.476 -1.515", "O -1.288 0.056 -0.791", "O -3.465 -1.135 -0.587", "H 0.695 3.041 -1.090", "H 2.440 2.091 0.296", "H 0.747 3.509 1.267", "H -1.540 1.000 1.358", "H 2.126 -0.945 1.967", "H 0.079 -1.270 3.193", "H 0.440 -2.479 1.148", "H 1.714 -1.674 -2.445", "H 2.993 -0.851 -0.701", "H 2.390 0.546 -2.451", "H -0.679 -0.377 -1.444", "H -4.157 -0.553 -0.230", "H -3.407 -1.878 0.037", "H -2.219 -0.452 -0.687"], "the products' complex": ["Si -0.030 1.870 1.208", "Si 0.055 -0.361 1.966", "Si 1.560 -1.693 0.732", "Si 0.829 0.585 -2.630", "O -1.464 -1.042 1.988", "O -2.817 -0.808 -0.353", "H -0.680 1.960 -0.126", "H -0.816 2.708 2.155", "H 1.340 2.440 1.103", "H 0.516 -0.351 3.381", "H 1.736 -3.016 1.392", "H 2.892 -1.037 0.637", "H 1.056 -1.936 -0.646", "H 1.543 -0.330 -3.555", "H 1.656 0.803 -1.419", "H 0.589 1.885 -3.304", "H -3.341 0.009 -0.359", "H -0.469 -0.018 -2.244", "H -2.174 -0.687 -1.070", "H -1.984 -0.980 1.145"]}, "notes_on_the_results": {"doubts": ["For saddle 1: a further imaginary mode of 101i cm⁻¹ remained, though it was pushed along that mode and relaxed again."]}, "run_times": ["search by a learned potential (OrbMol-v2) plus a model of solvation, 3 runs (12 to 20 atoms): 17 to 1,076 s each on 16 vCPUs (AMD EPYC).", "convergence of saddles, with the descents to their ends, by B3LYP-D4 in C-PCM water, in PySCF, 4 runs (20 atoms): 302 to 413 s each on 8 vCPUs (AMD EPYC, Intel Xeon).", "relaxation of the lowest candidates by B3LYP-D4 in C-PCM water, in PySCF, 3 runs (20 atoms): 49 to 283 s each on 8 vCPUs (AMD EPYC, Intel Xeon).", "vibrations by B3LYP-D4 in C-PCM water, in PySCF, 4 runs (14 to 20 atoms): 98 to 422 s each on 16 vCPUs (AMD EPYC, Intel Xeon).", "def2-TZVPD single points in PySCF, in four functionals in SMD water, and in ωB97M-V also in C-PCM and a vacuum, 10 runs (3 to 20 atoms): 18 to 451 s each on 4 vCPUs (AMD EPYC, Intel Xeon).", "relaxation of the lowest candidates by B3LYP-D4 in C-PCM water, in PySCF, 5 runs (3 to 14 atoms): 15 to 125 s each on 4 vCPUs (AMD EPYC).", "search by a learned potential (OrbMol-v2) plus a model of solvation, 3 runs (3 to 6 atoms): 10 to 25 s each on 4 vCPUs (AMD EPYC).", "vibrations by B3LYP-D4 in C-PCM water, in PySCF, 4 runs (3 to 12 atoms): 7 to 205 s each on 4 vCPUs (AMD EPYC)."]}